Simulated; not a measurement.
{"material": "amorphous Si₈₁Ca₁₉ oxide", "nominal_atomic_percent": {"Ca": 6.76, "O": 64.41, "Si": 28.83}, "how_its_cells_were_made": "The learned potential PET-MAD-S 1.6 cooled 6 melts of about 101 atoms (starting temperature 4100 to 4300 K) at 90 to 94 K/ps, with its pressure corrected to DFT's, to 45% of their starting temperature, and then to 300 K in a few ps. VASP, in r²SCAN+rVV10 without spin, then relaxed each glass's atoms and volume at 0 K. Springs kept the hot anions from pairing. So fast a quench leaves more disorder than a real glass has, and the composition may really crystallise or unmix.", "cell": "Number 2 of 6. One cell's values scatter about the glass's.", "atoms_in_the_cell": {"Ca": 7, "O": 65, "Si": 29}, "structure": {"method": "A learned potential's quench, last relaxed in r²SCAN+rVV10 by our DFT code.", "cubic_cell_side_angstrom": 11.16, "positions_angstrom": {"Ca": [[10.73, 2.19, 4.07], [10.31, 3.55, 7.08], [1.98, 1.71, 1.63], [8.55, 0.9, 8.54], [4.39, 10.72, 8.27], [0.62, 9.92, 8.82], [2.3, 5.84, 7.89]], "O": [[7.9, 3.11, 1.87], [8.35, 8.85, 5.78], [5.61, 8.49, 2.06], [6.37, 1.07, 2.33], [8.19, 2.51, 6.94], [3.2, 4.53, 9.99], [3.32, 7.36, 9.75], [0.27, 0.63, 10.71], [8.31, 4.73, 11.03], [10.2, 10.52, 4.85], [3.3, 1.45, 6.91], [7.87, 1.97, 4.28], [10.03, 6.5, 3.8], [3.59, 4.87, 3.23], [8.17, 6.2, 5.56], [4.92, 5.73, 8.61], [3.21, 8.52, 0.96], [9.34, 7.72, 7.9], [1.25, 3.39, 3.08], [9.09, 11.05, 0.26], [0.64, 1.89, 6.07], [7.7, 6.49, 9.51], [10.32, 2.33, 8.95], [8.13, 9.19, 9.85], [4.26, 10.77, 1.63], [0.8, 5.67, 10.26], [10.59, 5.91, 6.45], [11.01, 8.35, 5.85], [5.98, 7.7, 5.72], [5.8, 4.76, 10.89], [5.13, 8.33, 8.13], [9.78, 4.06, 4.91], [11.11, 6.81, 1.4], [5.18, 3.07, 9.03], [4.06, 9.51, 6.16], [3.84, 0.37, 4.58], [3.54, 9.11, 3.54], [6.5, 10.6, 0.27], [1.65, 3.65, 7.67], [8.13, 8.88, 1.37], [1.67, 10.11, 5.07], [7.91, 0.13, 6.11], [9.77, 2.44, 0.39], [0.34, 8.62, 3.31], [9.92, 7.43, 10.4], [6.23, 0.68, 8.81], [2.85, 9.94, 9.73], [7.5, 7.74, 3.6], [1.08, 8.34, 10.73], [1.26, 2.98, 10.67], [5.79, 1.57, 5.93], [7.45, 2.3, 10.42], [9.9, 10.43, 7.53], [10.98, 0.87, 2.13], [1.4, 6.13, 3.43], [5.92, 3.51, 3.48], [0.8, 7.61, 8.12], [7.24, 6.44, 1.32], [2.08, 4.89, 1.17], [5.79, 7.27, 10.63], [3.8, 2.97, 4.88], [1.49, 1.18, 8.56], [3.88, 2.4, 2.24], [3.47, 6.94, 6.45], [5.02, 1.48, 11.08]], "Si": [[4.63, 7.98, 6.54], [6.99, 2.43, 2.99], [7.09, 7.84, 2.07], [7.94, 9.9, 0.16], [3.27, 10.04, 4.82], [8.34, 3.22, 0.32], [9.62, 5.61, 5.09], [8.72, 7.71, 9.38], [4.23, 1.61, 5.57], [5.52, 0.47, 1.1], [4.18, 9.19, 2.05], [1.77, 2.13, 7.18], [7.49, 7.63, 5.19], [2.02, 4.77, 2.8], [4.79, 4.49, 9.67], [1.82, 4.51, 10.83], [7.02, 5.91, 10.94], [0.14, 7.03, 2.98], [4.3, 3.42, 3.37], [0.24, 9.42, 4.72], [4.9, 7.22, 9.32], [2.69, 8.6, 10.6], [5.98, 1.88, 9.82], [7.43, 1.66, 5.83], [10.26, 0.92, 0.73], [0.17, 7.01, 10.99], [0.5, 1.91, 9.66], [10.74, 7.41, 7.13], [9.14, 10.23, 6.11]]}}, "density": {"method": "The volume that VASP's r²SCAN+rVV10 gave after the learned potential's quench.", "known_error": "It was 4% from the measured density (root mean square) in 45 oxide glasses and dense films.", "g_per_cm3": 2.55}, "thermal_conductivity": {"method": "Calculated by the harmonic theory of Allen and Feldman, in r²SCAN+rVV10 without spin, by our plane-wave PAW DFT code. That relaxed the cell's atoms again at its volume, to 0.003 eV/Å, and found its force constants by perturbation theory, at 500 eV and Γ. They were interpolated to 4×4×4 wavevectors, with the long-ranged forces of the Born charges. A mode's diffusivity sums its couplings to the others by the heat flux, and we gave that sum's delta function a Gaussian's standard deviation of 1.4 meV, which is four spacings of the lower half of the modes. The modes have Bose–Einstein statistics, and the structure is frozen at every temperature. Anharmonicity, the long free paths of sound waves, any electrons' heat and a film's interfaces are left out.", "known_error": "It usually reads low, and it failed its check on films. For about 55 bulk oxide glasses at room temperature, it gave a median 0.8 of the measured value, and 0.65 to 1.1 for eight in ten. About a quarter of those were measured as diffusivities, which we multiplied by our own heat capacities. For 19 oxide and nitride films the median was 0.8 too, but that range was 0.5 to 1.6, and it predicted the changes between one laboratory's films no better than assuming none. In–Zn and In–Ga–Zn oxides read 0.45 to 0.75, and no oxide of Hf or Zr could be checked. Other temperatures are nearly unchecked, and the cold values can be much lower still, as Si₃N₄'s was at 100 K.", "at_300_k_w_per_m_k": 0.912, "along_x_y_and_z_at_300_k_w_per_m_k": [1.02, 0.796, 0.92], "by_temperature_w_per_m_k": {"100 K": 0.457, "150 K": 0.635, "200 K": 0.758, "250 K": 0.846, "300 K": 0.912, "400 K": 1.0, "500 K": 1.06, "600 K": 1.09}}, "dielectric_response": {"method": "Perturbation theory in r²SCAN+rVV10 by our DFT code, on a shifted 2×2×2 mesh, with the ions' part from the harmonic modes at Γ. One soft mode can dominate that part in a cell.", "known_error": "These weren't themselves checked against measurements. In 356 oxide cells both constants were a median 2% above those of a method in VASP, whose static constant erred by about 25% against measured oxides. That one was 1.6 to 1.8 times too high for five of nine films with much La or Zr, and only 0.4 to 0.6 of the four highest measured constants, those of Nb₂O₅, SrTa₂O₆, LaLuO₃ and a bismuth borate.", "electronic_dielectric_constant": 2.41, "static_dielectric_constant": 5.75, "mean_born_charges_e": {"Ca": 2.34, "O": -1.69, "Si": 3.23}}, "run_times": ["r²SCAN+rVV10 relaxation, perturbation theory with a field and Allen–Feldman sums in our DFT code (101 atoms): 462 s on 16 vCPUs (AMD EPYC)."]}